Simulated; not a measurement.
{"material": "amorphous SiO₂/largely crystalline HfO₂ with an oxide layer of 75% Yb and 25% Ba", "family": "dipole layers between amorphous silica and largely crystalline hafnia", "design": {"dopant": "Ba", "codopant": "Yb", "share": 75}, "added_cations_1e14_per_cm2": {"Ba": 1.81, "Yb": 5.44}, "method": "Learned potentials made this structure. NEP89 quenched the two films, and PET-MAD relaxed them, and then, with every mass set to 25 u, melted the middle of the stack at 5000 K, held it at 3200 K for 4.5 ps, cooled it to 1400 K in 9 ps and then to 100 K, and relaxed it. r²SCAN in VASP at 420 eV (PAW, Γ point, dipole correction) then relaxed it for up to 12 steps, towards 0.12 eV/Å. Atoms tagged 0 stayed where the potentials put them, and those tagged 2 moved as one body. A threshold shift is the vacuum step of a blank, which is the same stack with a layer of HfO₂, less this stack's. The learned potential is poor for open 4f shells, so it melted Lu in place of Yb, and only the DFT relaxation tells the two apart. There Yb is trivalent, with its 4f electrons held in the core, so their levels are left out of the gap. Our DFT code has no PAW file of Eu, Gd or Yb with 4f in the core, so VASP calculated these cells. The undoped ones are our DFT code's.", "check_against_measurements": "This method missed its check: for six elements, differences between mean shifts were 0.32 V off, where 0.25 was allowed and predicting no change gives 0.44. That supports a large change's direction, and not its size. The other quantities are unchecked. No measured shift was compared for Ba. No measured shift was compared for Yb.", "limits": "There is no silicon channel, gate metal or fixed charge, and the layer was put at the interface by hand. The potentials have no explicit long-range electrostatics. PET-MAD's energies favour large dipoles more than r²SCAN's do, so it probably exaggerates differences between layers. The slab's free faces can set its gap. The melt's height is fixed by an assumed volume for each oxide, which the added thickness mostly repeats.", "note": "This is one small glass. Its step scatters from glass to glass by 0.6 to 1.2 V, depending on the layer, so only the mean of many is a prediction. A state's shares are of its weight inside VASP's PAW spheres, and another division would give other shares.", "zero_of_the_shifts": "The blank only adds HfO₂ to HfO₂, which should shift nothing, yet its vacuum step lies 0.26 ± 0.05 V from that of the stack with no layer, for an unknown cause. So the zero of these shifts is unsure by about that much, and those from the blank were mostly more negative than the measured ones.", "threshold_shift_of_all_cells_V": {"mean": -0.688, "standard_error": 0.084, "cells": 128, "mean_from_the_stack_with_no_layer": -0.423}, "r2SCAN": {"vacuum_step_hafnia_less_silica_eV": -0.369, "slab_gap_eV": 4.026, "highest_filled_state_shares": {"O": 0.91, "Si": 0.0, "Hf": 0.04, "Ba": 0.0, "Yb": 0.05}, "lowest_empty_state_shares": {"O": 0.14, "Si": 0.0, "Hf": 0.84, "Ba": 0.0, "Yb": 0.02}, "threshold_shift_V": -1.537, "largest_force_left_eV_per_angstrom": 0.282, "dopants": {"Ba": {"effective_coordination_number": 4.98, "oxygen_bond_angstrom": 2.642, "share_of_its_oxygens_on_Si": 0.64, "share_of_its_oxygens_on_Hf": 0.45}, "Yb": {"effective_coordination_number": 5.65, "oxygen_bond_angstrom": 2.225, "share_of_its_oxygens_on_Si": 0.29, "share_of_its_oxygens_on_Hf": 0.79}}, "Si_O_Si_bridges": 44, "oxygens_on_one_Si": 8, "O_O_bonds": 0}, "structure_from_the_learned_potentials": {"cell_angstrom": [10.5, 10.5, 29.0], "elements": "O O O O O Si O Si O O O O Si O Si O Si O Si O O O O Si O Si Si Si O Si O O O Si O Si Si O Si Si O O Si O O Si O Si O O O O O O O Si Si O O O O Si O O O O O O Si O O Si O Hf O O O O Hf Hf O O Hf O O Hf O O Hf O Hf O O O O O Hf O Hf O O O O O O O Hf O O O Hf Hf Hf O O Hf O Hf Hf O O O Hf Hf Hf O O O O O O Hf Hf Hf O O Hf O O O O O O Hf Ba O Yb O Yb Yb O O Ba O O Yb O O O Yb O O Yb", "tags": "0001011101010110011000000001011011100000001011011100110001011111101111011222212112112211212122221211222212212112211212122211112221121112111112121111111111111111111", "positions_angstrom": [[1.98, 3.914, 7.936], [7.871, 2.614, 8.054], [5.545, 5.747, 6.558], [4.298, 7.483, 9.757], [4.013, 0.08, 5.978], [1.299, 1.061, 12.142], [3.258, 4.915, 10.412], [1.684, 3.708, 13.659], [9.98, 6.447, 5.176], [8.365, 1.76, 13.281], [4.756, 4.007, 8.326], [5.323, 0.341, 12.195], [0.583, 4.335, 8.666], [6.285, 8.825, 10.457], [3.381, 8.089, 10.994], [0.914, 9.46, 8.916], [7.845, 2.907, 6.439], [0.986, 2.547, 12.759], [2.058, 10.482, 9.51], [8.814, 4.104, 5.918], [8.344, 1.584, 5.604], [6.611, 7.559, 8.235], [1.002, 4.284, 5.522], [5.262, 9.753, 6.594], [1.362, 9.98, 6.402], [8.335, 0.04, 6.126], [10.143, 5.045, 6.017], [8.901, 0.894, 12.077], [5.351, 8.254, 5.97], [7.661, 5.358, 14.368], [10.382, 0.243, 12.385], [2.798, 0.661, 8.23], [1.758, 5.032, 12.633], [6.544, 10.181, 11.217], [5.04, 8.472, 15.58], [9.176, 7.733, 5.815], [5.084, 4.227, 6.756], [10.095, 8.07, 7.111], [2.203, 3.553, 6.348], [0.196, 9.522, 7.467], [6.27, 3.27, 6.188], [4.989, 9.603, 8.181], [5.426, 1.751, 11.294], [9.394, 0.018, 7.381], [8.993, 1.465, 10.533], [4.538, 4.098, 9.914], [2.123, 1.965, 6.043], [1.929, 5.501, 11.067], [7.956, 10.029, 11.962], [5.798, 4.816, 10.67], [6.756, 10.362, 6.465], [8.835, 9.25, 5.197], [3.008, 9.552, 10.415], [4.016, 8.187, 12.464], [10.26, 2.956, 8.838], [2.582, 0.539, 6.63], [6.294, 7.138, 6.688], [2.452, 0.313, 12.893], [7.734, 7.048, 6.007], [8.447, 6.772, 14.414], [8.154, 3.833, 10.412], [7.01, 4.127, 11.523], [6.146, 5.77, 14.921], [2.046, 7.12, 11.14], [1.506, 1.125, 10.52], [10.331, 5.324, 7.619], [4.294, 2.571, 10.506], [0.719, 5.052, 10.111], [8.771, 2.66, 9.442], [6.248, 2.825, 12.173], [3.7, 4.014, 5.94], [5.509, 8.365, 9.121], [7.334, 6.218, 17.302], [1.965, 7.412, 22.296], [5.463, 0.729, 23.824], [0.215, 1.042, 21.997], [5.462, 3.536, 23.762], [1.874, 2.204, 20.104], [8.966, 2.162, 22.291], [0.245, 3.488, 19.67], [0.276, 0.495, 17.771], [1.963, 0.729, 23.819], [1.445, 9.36, 16.731], [6.775, 0.95, 17.5], [5.466, 8.789, 23.77], [5.466, 7.413, 22.3], [2.428, 10.164, 19.899], [5.5, 3.043, 15.805], [3.716, 10.077, 23.395], [0.486, 8.573, 18.484], [0.216, 10.079, 23.393], [5.474, 2.09, 20.125], [3.714, 1.043, 22.004], [8.965, 5.976, 23.821], [5.46, 5.975, 23.823], [7.219, 8.821, 21.818], [1.734, 4.825, 17.092], [0.214, 6.295, 22.002], [8.689, 10.269, 17.059], [2.322, 2.948, 17.016], [1.963, 5.975, 23.817], [3.714, 6.296, 22.001], [1.961, 3.536, 23.756], [7.214, 6.297, 22.008], [2.021, 7.365, 20.201], [3.708, 3.565, 21.806], [0.212, 4.825, 23.386], [8.927, 1.508, 16.15], [0.214, 8.816, 21.815], [9.133, 2.206, 20.096], [0.242, 6.745, 19.306], [3.711, 4.826, 23.388], [5.463, 2.161, 22.295], [5.118, 10.018, 19.35], [10.035, 9.149, 16.002], [7.216, 10.079, 23.4], [8.398, 10.323, 19.276], [1.963, 2.161, 22.288], [7.21, 8.618, 19.682], [1.968, 8.787, 23.765], [8.963, 3.537, 23.76], [0.21, 3.567, 21.803], [3.731, 2.119, 15.791], [3.68, 1.209, 19.584], [8.802, 4.887, 17.46], [4.904, 0.545, 15.252], [7.213, 3.57, 21.809], [7.215, 1.046, 22.01], [8.966, 8.788, 23.773], [0.043, 6.134, 17.291], [10.364, 3.444, 17.648], [7.213, 4.826, 23.392], [5.228, 9.975, 17.093], [3.639, 8.509, 19.641], [8.912, 7.62, 20.104], [8.969, 0.73, 23.821], [7.25, 1.93, 19.189], [3.368, 8.89, 17.66], [6.955, 8.812, 17.686], [0.915, 4.124, 15.028], [7.572, 4.938, 12.782], [3.723, 8.819, 21.814], [8.214, 4.279, 15.454], [8.966, 7.415, 22.301], [10.333, 8.285, 13.658], [2.083, 8.375, 15.04], [5.709, 4.804, 16.901], [6.415, 0.989, 10.22], [7.12, 1.605, 15.059], [0.462, 1.994, 16.207], [5.469, 7.557, 20.113], [3.164, 3.259, 14.131], [3.749, 6.286, 14.296], [2.119, 0.558, 15.705], [3.606, 5.419, 16.786], [7.023, 7.79, 15.741], [1.551, 4.998, 19.094], [4.046, 1.173, 17.664], [7.463, 9.925, 15.428], [3.648, 9.642, 14.118], [7.264, 3.64, 18.179], [9.452, 5.077, 19.464], [0.221, 10.27, 19.815]]}, "structure_after_r2SCAN": {"cell_angstrom": [10.5, 10.5, 29.0], "elements": "O O O O O Si O Si O O O O Si O Si O Si O Si O O O O Si O Si Si Si O Si O O O Si O Si Si O Si Si O O Si O O Si O Si O O O O O O O Si Si O O O O Si O O O O O O Si O O Si O Hf O O O O Hf Hf O O Hf O O Hf O O Hf O Hf O O O O O Hf O Hf O O O O O O O Hf O O O Hf Hf Hf O O Hf O Hf Hf O O O Hf Hf Hf O O O O O O Hf Hf Hf O O Hf O O O O O O Hf Ba O Yb O Yb Yb O O Ba O O Yb O O O Yb O O Yb", "tags": "0001011101010110011000000001011011100000001011011100110001011111101111011222212112112211212122221211222212212112211212122211112221121112111112121111111111111111111", "positions_angstrom": [[1.98, 3.914, 7.936], [7.871, 2.614, 8.054], [5.545, 5.747, 6.558], [4.345, 7.493, 9.719], [4.013, 0.08, 5.978], [1.37, 1.064, 12.112], [3.33, 5.048, 10.274], [1.996, 3.776, 13.499], [9.98, 6.447, 5.176], [8.505, 1.996, 12.986], [4.756, 4.007, 8.326], [5.299, 0.381, 12.15], [0.583, 4.335, 8.666], [6.337, 8.921, 10.41], [3.434, 8.144, 10.925], [0.914, 9.46, 8.916], [7.845, 2.907, 6.439], [1.19, 2.549, 12.787], [2.054, 10.502, 9.5], [8.814, 4.104, 5.918], [8.344, 1.584, 5.604], [6.611, 7.559, 8.235], [1.002, 4.284, 5.522], [5.262, 9.753, 6.594], [1.362, 9.98, 6.402], [8.335, 0.04, 6.126], [10.143, 5.045, 6.017], [8.975, 0.916, 11.953], [5.351, 8.254, 5.97], [8.013, 5.49, 14.174], [10.433, 0.285, 12.331], [2.798, 0.661, 8.23], [1.945, 5.086, 12.498], [6.566, 10.268, 11.193], [5.493, 8.674, 15.254], [9.176, 7.733, 5.815], [5.084, 4.227, 6.756], [10.095, 8.07, 7.111], [2.203, 3.553, 6.348], [0.196, 9.522, 7.467], [6.27, 3.27, 6.188], [4.989, 9.603, 8.181], [5.418, 1.838, 11.336], [9.394, 0.018, 7.381], [9.055, 1.304, 10.355], [4.584, 4.143, 9.907], [2.123, 1.965, 6.043], [2.005, 5.586, 10.96], [7.954, 10.112, 11.972], [5.879, 4.818, 10.628], [6.756, 10.362, 6.465], [8.835, 9.25, 5.197], [3.062, 9.589, 10.337], [4.147, 8.251, 12.342], [10.26, 2.956, 8.838], [2.582, 0.539, 6.63], [6.294, 7.138, 6.688], [2.465, 0.161, 12.766], [7.734, 7.048, 6.007], [8.87, 6.859, 14.128], [8.188, 3.712, 10.411], [7.079, 4.115, 11.507], [6.548, 5.988, 14.772], [2.074, 7.209, 11.062], [1.534, 1.174, 10.483], [10.331, 5.324, 7.619], [4.277, 2.648, 10.55], [0.757, 5.095, 10.079], [8.788, 2.589, 9.409], [6.22, 2.908, 12.241], [3.7, 4.014, 5.94], [5.544, 8.392, 9.119], [7.843, 6.413, 17.034], [2.465, 7.594, 21.896], [5.962, 0.911, 23.423], [0.714, 1.224, 21.597], [5.961, 3.718, 23.361], [2.345, 2.346, 19.734], [9.465, 2.344, 21.89], [0.725, 3.644, 19.325], [0.722, 0.638, 17.45], [2.462, 0.911, 23.418], [1.87, 9.484, 16.474], [7.252, 1.162, 17.186], [5.966, 8.971, 23.369], [5.966, 7.595, 21.9], [2.911, 10.321, 19.528], [5.873, 3.311, 15.609], [4.215, 10.26, 22.995], [0.978, 8.735, 18.206], [0.716, 10.262, 22.993], [5.954, 2.262, 19.758], [4.214, 1.226, 21.603], [9.465, 6.159, 23.42], [5.96, 6.158, 23.423], [7.718, 9.003, 21.418], [2.18, 4.971, 16.835], [0.714, 6.478, 21.601], [9.145, 10.447, 16.725], [2.776, 3.096, 16.777], [2.463, 6.158, 23.416], [4.214, 6.478, 21.6], [2.461, 3.718, 23.356], [7.714, 6.479, 21.608], [2.54, 7.524, 19.822], [4.208, 3.748, 21.406], [0.712, 5.007, 22.985], [9.42, 1.665, 15.801], [0.714, 8.998, 21.415], [9.636, 2.352, 19.739], [0.728, 6.916, 19.003], [4.21, 5.008, 22.987], [5.963, 2.344, 21.894], [5.606, 10.179, 19.011], [10.452, 9.281, 15.724], [7.716, 10.261, 22.999], [8.858, 10.496, 18.927], [2.463, 2.343, 21.887], [7.694, 8.779, 19.317], [2.468, 8.969, 23.364], [9.463, 3.72, 23.359], [0.709, 3.749, 21.402], [4.185, 2.296, 15.572], [4.158, 1.351, 19.265], [9.269, 5.057, 17.201], [5.35, 0.77, 14.967], [7.712, 3.752, 21.408], [7.714, 1.229, 21.609], [9.466, 8.97, 23.372], [0.525, 6.294, 17.006], [10.817, 3.606, 17.334], [7.712, 5.009, 22.992], [5.72, 10.171, 16.77], [4.129, 8.678, 19.271], [9.399, 7.795, 19.736], [9.469, 0.912, 23.42], [7.738, 2.085, 18.891], [3.86, 9.09, 17.317], [7.421, 8.998, 17.343], [1.338, 4.277, 14.885], [7.739, 5.012, 12.634], [4.223, 9.002, 21.413], [8.564, 4.376, 15.219], [9.466, 7.597, 21.901], [10.853, 8.31, 13.422], [2.499, 8.429, 14.88], [6.171, 5.023, 16.753], [6.438, 1.12, 10.25], [7.516, 1.905, 14.906], [0.934, 2.12, 15.917], [5.965, 7.73, 19.738], [3.501, 3.301, 13.84], [4.157, 6.38, 14.107], [2.616, 0.663, 15.448], [4.04, 5.585, 16.568], [7.493, 7.996, 15.426], [2.018, 5.151, 18.82], [4.541, 1.34, 17.362], [7.855, 10.148, 15.152], [3.973, 9.815, 13.964], [7.757, 3.81, 17.918], [9.932, 5.237, 19.156], [0.719, 10.483, 19.486]]}, "run_times": ["melt and quench of 2 cells with the learned potential PET-MAD, 64 runs (163 atoms): 3,443 to 9,035 s each on 4 vCPUs (AMD EPYC, Intel Xeon).", "r²SCAN relaxation in VASP, 128 runs (163 atoms): 1,469 to 5,126 s each on 16 vCPUs (AMD EPYC, Intel Xeon).", "HSE06 single point in VASP, 4 runs (163 atoms): 1,320 to 2,649 s each on 16 vCPUs (AMD EPYC, Intel Xeon)."]}